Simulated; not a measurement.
{"formula": "SrCa5Zn6", "space_group": "Cmmm", "property": "orbital make-up of the electronic states", "method": {"name": "r²SCAN, with Löwdin's projections of the states", "program": "our DFT code", "known_error": "In our tests on 61 crystals, our DFT code and VASP agreed within 0.05 eV on a centre and 1 point on a share nine times in ten, but another choice of orbitals often changes a share by 10 to 60% of itself, and typically moves a centre by 0.1 eV, or by 0.3 for an early metal's d and 0.7 for a metal's p."}, "notes": ["Our DFT code projects the states on free atoms' orbitals, made orthogonal by Löwdin's method, and our own script averages over energy, so counts and shares are approximate.", "A shell's centre is the mean energy of the middle 80% of its filled states, over all its element's atoms, and its marks are the means around their 10% and 90% points. Its count includes its share of the bonds, so a formally empty shell has one too.", "In our tests against measurement (in arXiv:1505.05245 and arXiv:2007.11150), r²SCAN put the d states of Zn and Cd 1.6 to 3.2 eV too high.", "Energies are from the Fermi level, and states are counted down to −17 eV. A shell may have gaps between its marks, so its centre is a mean and needn't be a level. Weight in a distant band can pull a mark far out, and the centre too.", "Densities of states are of both spins, and are converged to about 5%, except beside narrow peaks and in dips. Those at the Fermi level are averaged over about 0.1 eV, so beside a steep edge they take in its tail.", "The empty d shells of Sr and Ca are projected on for the shares, and not for the counts.", "The d shells of Sr and Ca are wide enough to take in part of the neighbours' states, so their weight at the Fermi level can be too high."], "caution": "Some of these results are doubtful; see the notes after them.", "values": {"filled_shells": {"Zn 3d": {"electrons_per_atom": 10.0, "centre_eV": -7.17, "lower_mark_eV": -7.2, "upper_mark_eV": -7.1}}, "states_at_the_fermi_level_per_eV_per_atom": 0.64, "mean_states_per_eV_per_atom_in_ranges_from_the_fermi_level": {"−1.5 to 0 eV": 0.57, "−0.3 to 0 eV": 0.67, "0 to 0.3 eV": 0.58, "0 to 1.5 eV": 0.5}, "shares_at_the_fermi_level_percent": {"Ca 3d": 41, "Sr 4d": 12, "the rest": 47}, "states_at_the_fermi_level_per_eV_per_atom_of_its_element": {"Sr 4d": 0.9, "Ca 3d": 0.64, "Zn 3d": 0.005}}, "structure": {"cell": {"a": 5.231, "b": 15.701, "c": 7.366}, "sites": [["Sr", "2a", 0, 0, 0], ["Ca", "2d", 0, 0, 0.5], ["Ca", "4i", 0, 0.3323, 0], ["Ca", "4j", 0, 0.3349, 0.5], ["Zn", "4l", 0, 0.5, 0.2619], ["Zn", "8n", 0, 0.1708, 0.2581]], "relaxed_in": "r²SCAN", "starting_structure": "a calculated one from the Alexandria database"}, "ground_state": {"method": "r²SCAN", "program": "our DFT code", "energy_above_hull_meV_per_atom": 36, "magnetic_order": "none"}, "notes_on_the_results": {"notes": ["Within 1.5 eV of the Fermi level the density of states, per eV and atom and averaged over about 0.1 eV, is highest (0.93) at −0.55 eV. It stays above half of that from −0.88 to +1.08 eV. Within 1.5 eV of the Fermi level it is lowest (0.24) at the lower end of that range.", "The rest of the states lies in shells that aren't named, such as most elements' outer s, or in no orbital, as between the atoms. At the Fermi level it is so large that the named shells are a poor description. Most metals' empty p shells aren't projected on, so their neighbours' counts and shares take in part of that weight."]}, "run_times": {"this_property": ["Our DFT code, r²SCAN single point with density of states, 2 runs (12 atoms, 245 k-points, 1,521-point k-mesh for the density of states): 38 to 42 s each on 16 vCPUs (AMD EPYC).", "Of these, the runs added for the analysis of the shells (methods run: r²SCAN) used 10 vCPU-minutes.", "Of these, the runs added for the analysis of the Fermi level (methods run: r²SCAN) used 11 vCPU-minutes.", "A calculation may also rest on runs that weren't added for it."]}}